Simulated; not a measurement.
{"formula": "Fe", "space_group": "Fm-3m", "property": "optical response and colour of a metal", "method": {"name": "r²SCAN", "program": "dft", "known_error": "In our tests on 21 metals, its reflectance near 633 nm missed the measured one by 4 percentage points in the median, but by 19 to 28 in copper, TiN and AuAl₂, and in an earlier test by 38 in VN."}, "notes": ["The spectrum is that of independent particles, without local fields or spin–orbit coupling. The free electrons' damping isn't calculated, but taken as 0.1 eV. The transitions between bands are smeared by 0.1 eV, and their lifetimes, which would smooth peaks and dips, are left out.", "A reflectance is a flat surface's at normal incidence, and the colour is that of its mirror reflection in daylight. They and ε are means over polarisations. The film is free-standing and has that mean ε, and the sunlight is AM1.5G. The sphere is far smaller than the wavelength, and a value for a range is a mean over photon energy. The dip is the lowest clear local minimum from 390 to 750 nm, and its place is only rough.", "These are the figures of the magnetic order that is given, and can change much with that order. The plasma energy and colour can be far off if the moments are false.", "The lowest plasmon is taken as the first energy at which ε₁ rises through zero with an ε₂ under 2, or under 5 if that zero is sharp. The strongest peak of energy loss can lie far higher. Over 8 eV ε₁ often grazes zero, so the plasmon can be many eV wide, and another zero could have counted. Its energy hasn't been tested against measurement.", "The remaining notes are on the crystal's structure and ground state.", "A real form can lie above another if it is made at high pressure or temperature. DFT can also misrank two forms, as r²SCAN puts rutile above anatase, and hcp Co above bcc.", "r²SCAN can give a metal moments that are too large, or that the real one lacks, and can choose the wrong order."], "caution": "The crystal's structure or ground state is in some doubt; see the notes after the results.", "values": {"unscreened_plasma_energy_of_free_electrons_eV": 7.4, "lowest_plasmon_eV": 11.77, "interband_onset_eV": null, "reflectance_percent": {"450 nm": 49, "550 nm": 57, "633 nm": 60, "650 nm": 60}, "permittivity_at_633_nm": {"ε1": -6.6, "ε2": 17}, "dip_in_reflectance": {"wavelength_nm": 420, "reflectance_percent": 47}, "interband_ε2": {"0.5 eV": 14, "0.75 eV": 18, "1 eV": 18, "1.25 eV": 20, "1.5 eV": 19, "2 eV": 16, "3 eV": 13, "5 eV": 5.0}, "plasmonic_quality_−ε1/ε2_at_633_nm": 0.38, "colour_CIELAB": {"L*": 80, "a*": -1, "b*": 8, "C*": 8}, "sunlight_absorbed_by_an_opaque_piece_percent": 34, "daylight_through_a_10_nm_film_percent": 27, "absorption_of_a_small_sphere_in_water_um2_per_um3": {"400 to 700 nm": 18, "700 to 1350 nm": 5.2}, "mean_interband_ε2_from_800_to_2500_nm": 18}, "measured": ["Measured on Fe (Im-3m): plasma energy 3.94 eV (from infrared Drude fit, optical).", "Measured on Fe (Im-3m): plasma energy 4.1 eV."], "structure": {"cell": {"a": 3.649}, "sites": [["Fe", "4a", 0, 0, 0]], "relaxed_in": "r²SCAN", "starting_structure": "a measured one from the Crystallography Open Database"}, "ground_state": {"method": "r²SCAN", "program": "dft", "energy_above_hull_meV_per_atom": 102, "magnetic_order": "ferromagnetic"}, "notes_on_the_results": {"notes": ["The mean ε₁ first rises through zero at 6.87 eV, but with an ε₂ of 2.7 that is too damped to count as a plasmon. With such a loss a zero counts only if its width is under a fifth of its energy, and this one's is 1.39 eV. The lowest zero that is sharp, or has little loss, is the plasmon at 11.77 eV.", "Up to 8 eV, the mean ε₂ of the transitions between bands has local peaks of 21 at 1.4 eV, 14 at 3.2 eV, 15 at 4.0 eV and 5.7 at 7.7 eV. It is already over 1 at 0.3 eV, the lowest energy that is looked at, so no onset is given. A clear window, in which it stays under 1 just above the plasmon, is looked for only where the plasmon lies under 5 eV.", "The absorption of a small sphere of it in water has no strong, clear peak between 0.5 and 5 eV, but rises to 99 μm² per μm³ by 5 eV. The sphere's plasmon needs ε₁ near −3.5 and a small ε₂.", "The remaining notes are on the crystal's structure and ground state.", "Another structure of this formula, a measured one (COD 9006587) in space group Im-3m, lies 102 meV per atom below the crystal."]}, "run_times": {"this_property": ["r²SCAN single point with independent-particle optics (1 atom, 26×26×26 k-mesh, 10 empty bands, spin-polarised): 26 s on 4 vCPUs (AMD EPYC)."]}}